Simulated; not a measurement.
{"formula": "C11H17N5O5", "space_group": "C2", "property": "orbital make-up of the electronic states", "method": {"name": "r²SCAN+rVV10, with Löwdin's projections of the states", "program": "our DFT code", "known_error": "In our tests on 61 crystals, our DFT code and VASP agreed within 0.05 eV on a centre and 1 point on a share nine times in ten, but another choice of orbitals often changes a share by 10 to 60% of itself, and typically moves a centre by 0.1 eV, or by 0.3 for an early metal's d and 0.7 for a metal's p."}, "notes": ["Our DFT code projects the states on free atoms' orbitals, made orthogonal by Löwdin's method, and our own script averages over energy, so counts and shares are approximate.", "A shell's centre is the mean energy of the middle 80% of its filled states, over all its element's atoms, and its marks are the means around their 10% and 90% points. Its count includes its share of the bonds, so a formally empty shell has one too.", "Energies are from the valence-band top, and states are counted down to −12 eV. A shell may have gaps between its marks, so its centre is a mean and needn't be a level. Weight in a distant band can pull a mark far out, and the centre too.", "The shares of the highest filled and the lowest empty state are means over any states that are degenerate with them. Those within 0.3 eV can differ, since a flatter band nearby can outweigh that state.", "The rest of the states lies in shells that aren't named, such as most elements' outer s, or in no orbital, as between the atoms.", "The remaining notes are on the crystal's structure and ground state.", "In a crystal of molecules, the gap in r²SCAN+rVV10 was typically 35 to 45% narrower than by G₀W₀ in our tests."], "caution": "Some of these results are doubtful; see the notes after them.", "structure": {"cell": {"a": 17.122, "b": 7.215, "c": 10.317, "beta": 93.63}, "sites": [["C", "4c", 0.0497, 0.0169, 0.3412], ["C", "4c", 0.0736, 0.9327, 0.7517], ["C", "4c", 0.1117, 0.8369, 0.8712], ["C", "4c", 0.114, 0.5285, 0.4243], ["C", "4c", 0.1211, 0.1124, 0.7515], ["C", "4c", 0.1227, 0, 0.9653], ["C", "4c", 0.1598, 0.5358, 0.6406], ["C", "4c", 0.1867, -0.0251, 0.0709], ["C", "4c", 0.1932, 0.5492, 0.3922], ["C", "4c", 0.2345, 0.5658, 0.2806], ["C", "4c", 0.249, 0.0675, 0.5035], ["H", "4c", -0.0016, 0.5139, 0.374], ["H", "4c", 0.0267, 0.1376, 0.3906], ["H", "4c", 0.052, 0.8989, 0.4081], ["H", "4c", 0.0594, 0.5149, 0.2416], ["H", "4c", 0.0769, 0.3657, 0.9931], ["H", "4c", 0.0674, 0.033, 0.0082], ["H", "4c", 0.0777, 0.8536, 0.6618], ["H", "4c", 0.087, 0.2258, 0.7062], ["H", "4c", 0.0853, 0.6371, -0.0102], ["H", "4c", 0.1084, 0.0492, 0.314], ["H", "4c", 0.1315, 0.3135, 0.1099], ["H", "4c", 0.1437, 0.5274, 0.741], ["H", "4c", 0.1703, 0.7892, 0.8481], ["H", "4c", 0.1686, 0.8633, 0.1349], ["H", "4c", 0.2172, 0.5603, 0.1785], ["H", "4c", 0.2178, 0.1117, 0.2336], ["H", "4c", 0.2412, 0.9318, 0.0287], ["O", "4c", -0.0045, 0.9725, 0.7749], ["O", "4c", 0.0647, 0.6904, 0.9083], ["O", "4c", 0.0929, 0.4082, 0.0795], ["O", "4c", 0.1438, 0.1528, 0.8816], ["O", "4c", 0.1982, 0.1421, 0.1423], ["N", "4c", 0.0532, 0.5194, 0.3386], ["N", "4c", 0.0999, 0.5218, 0.5516], ["N", "4c", 0.1779, 0.0944, 0.5462], ["N", "4c", 0.1906, 0.0926, 0.6766], ["N", "4c", 0.2349, 0.5599, 0.6237]], "relaxed_in": "r²SCAN+rVV10", "starting_structure": "a measured one from the Crystallography Open Database"}, "values": {"filled_shells": {"C 2p": {"electrons_per_atom": 2.5, "centre_eV": -5.78, "lower_mark_eV": -9.8, "upper_mark_eV": -1.7}, "H 1s": {"electrons_per_atom": 0.6, "centre_eV": -6.25, "lower_mark_eV": -10.6, "upper_mark_eV": -2.0}, "O 2p": {"electrons_per_atom": 4.7, "centre_eV": -4.12, "lower_mark_eV": -8.6, "upper_mark_eV": -1.1}, "N 2p": {"electrons_per_atom": 3.6, "centre_eV": -4.55, "lower_mark_eV": -9.9, "upper_mark_eV": -0.7}}, "shares_within_0.3_eV_of_the_valence_band_top_percent": {"N 2p": 68, "C 2p": 24, "O 2p": 5, "H 1s": 1, "the rest": 2}, "shares_within_0.3_eV_of_the_conduction_band_bottom_percent": {"C 2p": 51, "N 2p": 41, "H 1s": 2, "O 2p": 1, "the rest": 5}, "shares_of_the_highest_filled_state_percent": {"N 2p": 70, "C 2p": 24, "O 2p": 3, "H 1s": 1, "the rest": 1}, "shares_of_the_lowest_empty_state_percent": {"C 2p": 52, "N 2p": 41, "H 1s": 1, "O 2p": 1, "the rest": 6}}, "ground_state": {"method": "r²SCAN+rVV10", "program": "our DFT code", "energy_above_hull_meV_per_atom": 239, "magnetic_order": "none"}, "notes_on_the_results": {"notes": ["What a shell has below the lowest energy that is counted, as in the 2s bands of N, O and F, is left out, so its count can be short. That limit may run through a band here, so the marks and centres of H 1s may depend on it.", "The remaining notes are on the crystal's structure and ground state.", "The crystal's relaxation moved far from the starting structure.", "Its volume ends 7% smaller than in the measured structure from which it began. The calculation leaves out thermal and zero-point expansion."]}, "run_times": {"this_property": ["Our DFT code, r²SCAN+rVV10 single point with density of states (76 atoms, 48 k-points, 486-point k-mesh for the density of states): 8.8 min on 16 vCPUs (Intel Xeon)."]}}